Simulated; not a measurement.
{"defect": "interstitial H", "place": "0.4 Å into the Si₀.₂₅Ge₀.₇₅ from interface 1, relaxed Si₀.₂₅Ge₀.₇₅(001) under SiO₂", "stack": "SiO₂ on relaxed Si₀.₂₅Ge₀.₇₅(001)", "series": ["interstitial H beside site 128 in a stack of SiO₂ on relaxed Si₀.₅Ge₀.₅(001), and in stacks of the same bonding, by the channel's share of Ge"], "model": "The clean cell has 212 atoms and is 11.2 × 11.2 Å in the plane. It repeats 18 Å of Si₀.₂₅Ge₀.₇₅ and 12 Å of amorphous SiO₂, with no vacuum. In the plane the Si₀.₂₅Ge₀.₇₅ has r²SCAN's lattice constant (a = 5.611 Å). The alloy is ordered, but its atoms that bond to the film's anions are all Si, and those that bear H are Ge. Its band edges are those of a 16-atom cell of another order, which in r²SCAN lay within 0.06 eV (about 10% of the gap) of the mean of six random 64-atom ones. The film is one small, fully bonded network of about 2.2 g/cm³, which stands in for the glass. The channel's atoms with one, two and three bonds to O number 5, 2 and 1 at interface 1, and 4, 3 and 2 at interface 2. The cell has the bonds of a model of SiO₂ on relaxed Si₀.₅Ge₀.₅(001). That is one of 48 networks that were annealed by switching bonds under a model of springs, with four H atoms on chosen sorts of site. The learned potential PET-MAD relaxed the lowest, and r²SCAN chose among eight for a low energy, a clean gap, a small field in the channel and a usual density. The cell was aged until 47 anneals and pushes with PET-MAD proposed nothing that r²SCAN put 0.01 eV lower. r²SCAN then relaxed its atoms and its period. A real interface has many local structures, and this is only one. The alloy's order has two planes of pure Ge and two of half Ge in turn, which a trend with depth will follow.", "method": "Plane-wave PAW DFT in our DFT code, with waves that fade out about a cutoff of 510 eV and end at 561, the one k-point (¼, ¼, ¼) and 0.01 eV of Gaussian smearing. The meta-GGA r²SCAN and the screened hybrid HSE06 each relaxed all the atoms, at a fixed lattice. The learned potential PET-MAD, which knows no charge, relaxed 74 starts near this site and proposed 32 forms. Rough neutral single points, and then the relaxed states' orbitals, suggested which charges could be stable with the Fermi level between about -1.6 and 2.5 eV on HSE06's scale below. No charge past ±4 was tried, nor past ±2 in a cell that differs from the clean one only by an O atom or an added H. r²SCAN relaxed the likeliest forms, and some that were built by rule, with the charge +1, 0 or −1. In each charge that it held, it also relaxed any new form among the lowest two that another learned potential found from those forms and 32 or more distortions. That search had two rounds, whose starts and forms are counted together, repeats included. The second had more and other distortions, and handed up to twice as many forms to r²SCAN. HSE06 relaxed the lowest of them and further starts, with the charge +1, 0 or −1. Each charge's lowest state was then solved again, in every functional, with a free spin and a search for lower electronic states. A charge counts only if it stays at the defect. Its periodic images are removed by this study's own solution of Komsa and Pasquarello's model, with a Gaussian charge and a fitted dipole between layers of calculated permittivity, lined up at the far atoms. As a check, HSE06 relaxed each state again in a cell of twice the area, without that search. A layer's band edges are calculated apart, in the same functional on a k-mesh, and lined up by the potential at its inner atoms. They are the bulk material's, and lack a thin layer's confinement, though a monolayer's are those of the lone sheet. A crystal's have r²SCAN's shift from spin–orbit coupling, which nothing else has, and a glass's lie in the tails of its bands. No energy has vibrations or temperature.", "known_errors": "Against 10 measured levels of dangling bonds at Si and SiC under SiO₂, HSE06 was 0.58 eV off on average (28% of the gap). That failed our check, as it did no better between like cases than predicting no change. On Si its +1/0 levels were on average 0.31 eV too low (28%), and its 0/−1 levels 0.13 eV too high (12%). On SiC those of a C adatom over a second-layer C, which may not be the measured centre, were 2.01 eV too high (62%). Against 46 measured levels of main-group defects in bulk crystals, placed in the middle of such stacks' channels, HSE06 gave a value for 43, and was 0.13 eV off on average (7% of the gap). That missed our marks, but beat predicting no change between like cases. Against 24 measured levels of transition metals placed likewise, HSE06 was 0.18 eV off on average (13% of the gap). That passed our check. Against 9 measured levels in insulators, which are less surely assigned, HSE06 gave a value for 7, and was 0.54 eV off on average (8% of the insulator's calculated gap), mostly too low. That missed our marks, but beat predicting no change between like cases. Against 36 measured valence offsets at insulators, HSE06 was 0.73 eV off on average (36% of their size), mostly too low. That missed our marks, but beat predicting no change between like cases. HSE06's isotropic hyperfine couplings were a median of 22% from 9 measured ones. That missed our marks, but beat predicting no change between like cases. This stack's HSE06 barrier for electrons from Si₀.₂₅Ge₀.₇₅ into amorphous SiO₂, as a mean over its interfaces, is 0.81 eV (26%) under one laboratory's measurement. A 4×4 k-mesh moved r²SCAN's formation energies of seven defects by up to 0.03 eV (about 1%) in a stack on Si that is 12 Å wide, and a Si vacancy's by 0.18 eV (about 5%) in one of 11 Å. The search for forms had one round unless the method says two, and it can miss a lower one, above all in a glass. After one round, a harder search put some charge over 0.1 eV lower in r²SCAN in 18 of 70 random defects, by 0.55 eV on average (19% of those formation energies) and up to 1.3. After two, a third round did so in 8 of 50 others, by 0.47 eV on average (23% of those formation energies) and up to 1.0. A state with fewer than two unpaired electrons had our DFT code's light search for lower electronic states, and its standard one lowered none of 180 such states. In 139 defects, VASP's r²SCAN levels on the same structures differed by 0.02 eV on average (0.8% of the first layer's HSE06 gap).", "notes": ["In HSE06's charge −1 the defect's rebonding has left Si90 short of a bond, about 4 Å away and 2.3 Å into the Si₀.₂₅Ge₀.₇₅ from interface 1, relaxed Si₀.₂₅Ge₀.₇₅(001) under SiO₂. A carrier on such an atom counts as staying at the defect, but the place given and the model of the images don't follow it there. "], "conventions": "Edges, levels and orbitals count from each functional's own valence edge of Si₀.₂₅Ge₀.₇₅, where that layer comes nearest to the defect. A formation energy has the Fermi level there, and exchanges atoms with H₂ molecules. Atoms keep their numbers in the clean stack. The near atoms' places count from the defect's centre, with z across the layers. Each is at its periodic image nearest that, so a bond may cross the cell's edge. An IAO charge is an atom's charge in our DFT code's intrinsic atomic orbitals. A distortion includes any shift of whole layers against each other, which so small a cell can exaggerate.", "band_edges_eV": {"HSE06": {"Si₀.₂₅Ge₀.₇₅": {"valence": 0.0, "conduction": 0.83}, "amorphous SiO₂": {"valence": -4.35, "conduction": 3.12}}, "HISS": {"Si₀.₂₅Ge₀.₇₅": {"valence": 0.0, "conduction": 1.11}, "amorphous SiO₂": {"valence": -4.92, "conduction": 3.62}}, "TASK": {"Si₀.₂₅Ge₀.₇₅": {"valence": 0.0, "conduction": 0.82}, "amorphous SiO₂": {"valence": -4.1, "conduction": 4.4}}, "r²SCAN": {"Si₀.₂₅Ge₀.₇₅": {"valence": 0.0, "conduction": 0.48}, "amorphous SiO₂": {"valence": -3.72, "conduction": 2.64}}, "G₀W₀ from HSE06, in the bulk crystal, on HSE06's scale, with no like correction to the defect's levels": {"known_error": "G₀W₀'s edges aren't shown to be better than the hybrids'.", "Si₀.₂₅Ge₀.₇₅": {"valence": -0.53, "conduction": 0.48}}}, "lowest held charges as the Fermi level rises through the gap of Si₀.₂₅Ge₀.₇₅": {"HSE06": ["+1", "−1"], "HISS": ["+1", "−1"], "TASK": ["+1", "−1"], "r²SCAN": ["+1", "−1"]}, "charge_transition_levels": [{"charges": "+1/0", "eV": {"HSE06": 0.72, "HISS": 0.9, "TASK": 0.57, "r²SCAN": 0.51}, "against Si₀.₂₅Ge₀.₇₅": {"in the gap": ["HSE06", "HISS", "TASK"], "over the conduction edge": ["r²SCAN"]}, "in_HSE06": {"both_charges_can_be_the_lowest": false, "mass_weighted_distortion_angstrom_root_u": 4.4, "note": "The two charges differ in their bonds, so the distortion and any relaxation energy include that rebonding, which may have a barrier.", "from the edges of Si₀.₂₅Ge₀.₇₅, eV": {"over_valence": 0.72, "under_conduction": 0.11}, "from the edges of amorphous SiO₂, eV": {"over_valence": 5.08, "under_conduction": 2.39}, "at the fixed atoms of charge 0": {"vertical_level_eV": -0.23, "relaxation_energy_eV": 0.96}, "eV in a cell of twice the area": 0.7}}, {"charges": "+1/−1", "eV": {"HSE06": 0.49, "HISS": 0.71, "TASK": 0.31, "r²SCAN": 0.28}, "against Si₀.₂₅Ge₀.₇₅": {"in the gap": ["HSE06", "HISS", "TASK", "r²SCAN"]}, "in_HSE06": {"both_charges_can_be_the_lowest": true, "mass_weighted_distortion_angstrom_root_u": 7.3, "note": "The two charges differ in their bonds, so the distortion and any relaxation energy include that rebonding, which may have a barrier.", "from the edges of Si₀.₂₅Ge₀.₇₅, eV": {"over_valence": 0.49, "under_conduction": 0.34}, "from the edges of amorphous SiO₂, eV": {"over_valence": 4.85, "under_conduction": 2.63}, "eV in a cell of twice the area": 0.5}}, {"charges": "0/−1", "eV": {"HSE06": 0.26, "HISS": 0.52, "TASK": 0.04, "r²SCAN": 0.06}, "against Si₀.₂₅Ge₀.₇₅": {"in the gap": ["HSE06", "HISS", "TASK", "r²SCAN"]}, "in_HSE06": {"both_charges_can_be_the_lowest": false, "mass_weighted_distortion_angstrom_root_u": 8.2, "note": "The two charges differ in their bonds, so the distortion and any relaxation energy include that rebonding, which may have a barrier.", "from the edges of Si₀.₂₅Ge₀.₇₅, eV": {"over_valence": 0.26, "under_conduction": 0.57}, "from the edges of amorphous SiO₂, eV": {"over_valence": 4.62, "under_conduction": 2.86}, "at the fixed atoms of charge 0": {"vertical_level_eV": 1.01, "relaxation_energy_eV": 0.75}, "eV in a cell of twice the area": 0.29}}], "U = E(q+1) + E(q−1) − 2E(q), in eV, by q": {"0": {"HSE06": -0.46, "HISS": -0.39, "TASK": -0.52, "r²SCAN": -0.45}}, "agreement_of_the_functionals": {"formation_energies_of_one_sign": "3 of 3"}, "run_times": ["r²SCAN relaxation in our DFT code, 21 runs (212 to 213 atoms): 55 to 964 s each on 16 vCPUs (AMD EPYC, AMD EPYC 9755, Intel Xeon, Intel Xeon 6975P-C).", "search of the defect's forms with the learned potential PET-MAD, 2 runs (213 atoms): 338 to 392 s each on 16 vCPUs (Intel Xeon).", "r²SCAN single point with a search for lower states in our DFT code, 4 runs (212 to 213 atoms): 139 to 278 s each on 16 vCPUs (AMD EPYC, Intel Xeon).", "r²SCAN rough single points on the proposed forms in our DFT code, 6 runs (213 atoms): 75 to 124 s each on 16 vCPUs (AMD EPYC, Intel Xeon).", "relaxations with a learned potential, and not DFT, 6 runs (213 atoms): 5 to 16 s each on one shared H100.", "r²SCAN relaxation in our DFT code, 17 runs (212 to 213 atoms): 11 to 26 s each on one H100.", "r²SCAN single point with a search for lower states in our DFT code (213 atoms): 12 s on one H100.", "HSE06 relaxation in our DFT code (212 atoms): 328 s on 16 vCPUs (AMD EPYC).", "HSE06 single point with a search for lower states in our DFT code (212 atoms): 38 s on one H200.", "HSE06 relaxation in our DFT code, 8 runs (213 to 425 atoms): 15 to 86 s each on one H100.", "HSE06 single point with a search for lower states in our DFT code, 5 runs (213 atoms): 38 to 42 s each on one H100.", "HISS single point with a search for lower states in our DFT code, 4 runs (212 to 213 atoms): 52 to 64 s each on one H100.", "TASK single point with a search for lower states in our DFT code, 3 runs (213 atoms): 12 to 15 s each on one H100.", "TASK single point with a search for lower states in our DFT code (212 atoms): 139 s on 16 vCPUs (AMD EPYC).", "HSE06 relaxation in our DFT code (424 atoms): 44 s on one H200."]}